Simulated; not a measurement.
{"formula": "Ca3YMn3O3(BO3)4", "space_group": "Pm", "property": "electric field gradients and quadrupole couplings", "method": {"name": "r²SCAN+U (U = 1.7 eV on Mn)", "program": "dft", "known_error": "In our tests on 74 crystals, none a known magnet or with a U, 83 quadrupole couplings lay typically 10% from the measured ones, but small ones can be far off, and in four salts with nearly degenerate d orbitals Fe's Mössbauer splittings were mostly 1.6 to 3 times too large."}, "notes": ["The gradients are for atoms at rest. Vzz is the tensor's principal value of largest size. A coupling is the size of eQVzz/h, for the isotope's tabulated quadrupole moment Q (Stone, IAEA, INDC(NDS)-0833, 2021). A site's number counts its element's sites in the structure's order.", "The gradients are those of the magnetic state, whose order, uneven filling of the orbitals or slight distortion can give a site a gradient or an asymmetry that the structure's symmetry forbids. Where it makes a site's atoms differ, the largest is given. An NQR line leaves out the hyperfine field of that order, which would split it.", "The remaining notes are on the crystal's structure and ground state.", "In our tests on oxides, the gap in r²SCAN with a U missed measured ones by 0.5 eV on average, and was about as often too wide as too narrow.", "r²SCAN+U can choose the wrong magnetic order, or give one to a crystal that really has none."], "caution": "Some of these results are doubtful; see the notes after them.", "values": {"sites": {"Ca1": {"Vzz_1e21_V_per_m2": 3.91, "asymmetry": 0.06, "isotope": "43Ca", "quadrupole_coupling_size_MHz": 3.86, "highest_NQR_line_MHz": 0.827}, "Ca2": {"Vzz_1e21_V_per_m2": 3.28, "asymmetry": 0.26, "isotope": "43Ca", "quadrupole_coupling_size_MHz": 3.24, "highest_NQR_line_MHz": 0.689}, "Ca3": {"Vzz_1e21_V_per_m2": 2.39, "asymmetry": 0.23, "isotope": "43Ca", "quadrupole_coupling_size_MHz": 2.36, "highest_NQR_line_MHz": 0.502}, "Ca4": {"Vzz_1e21_V_per_m2": 4.35, "asymmetry": 0.13, "isotope": "43Ca", "quadrupole_coupling_size_MHz": 4.29, "highest_NQR_line_MHz": 0.919}, "Ca5": {"Vzz_1e21_V_per_m2": 2.96, "asymmetry": 0.66, "isotope": "43Ca", "quadrupole_coupling_size_MHz": 2.92, "highest_NQR_line_MHz": 0.596}, "Ca6": {"Vzz_1e21_V_per_m2": 2.82, "asymmetry": 0.19, "isotope": "43Ca", "quadrupole_coupling_size_MHz": 2.78, "highest_NQR_line_MHz": 0.594}, "Y1": {"Vzz_1e21_V_per_m2": 8.85, "asymmetry": 0.23}, "Y2": {"Vzz_1e21_V_per_m2": 6.41, "asymmetry": 0.67}, "Mn1": {"Vzz_1e21_V_per_m2": 0.97, "asymmetry": 0.53, "isotope": "55Mn", "quadrupole_coupling_size_MHz": 7.77, "highest_NQR_line_MHz": 2.22}, "Mn2": {"Vzz_1e21_V_per_m2": 0.88, "asymmetry": 0.86, "isotope": "55Mn", "quadrupole_coupling_size_MHz": 6.98, "highest_NQR_line_MHz": 1.89}, "Mn3": {"Vzz_1e21_V_per_m2": 1.12, "asymmetry": 0.44, "isotope": "55Mn", "quadrupole_coupling_size_MHz": 8.91, "highest_NQR_line_MHz": 2.58}, "B1": {"Vzz_1e21_V_per_m2": 2.68, "asymmetry": 0.17, "Vzz_axis": "at 90° to its shortest bond (to O)", "isotope": "11B", "quadrupole_coupling_size_MHz": 2.63, "highest_NQR_line_MHz": 1.32}, "B2": {"Vzz_1e21_V_per_m2": 2.67, "asymmetry": 0.14, "Vzz_axis": "at 90° to its shortest bond (to O)", "isotope": "11B", "quadrupole_coupling_size_MHz": 2.62, "highest_NQR_line_MHz": 1.32}, "B3": {"Vzz_1e21_V_per_m2": 2.64, "asymmetry": 0.19, "Vzz_axis": "at 89° to its shortest bond (to O)", "isotope": "11B", "quadrupole_coupling_size_MHz": 2.6, "highest_NQR_line_MHz": 1.31}, "B4": {"Vzz_1e21_V_per_m2": 2.66, "asymmetry": 0.1, "Vzz_axis": "at 89° to its shortest bond (to O)", "isotope": "11B", "quadrupole_coupling_size_MHz": 2.61, "highest_NQR_line_MHz": 1.31}, "B5": {"Vzz_1e21_V_per_m2": 2.68, "asymmetry": 0.0, "Vzz_axis": "at 90° to its shortest bond (to O)", "isotope": "11B", "quadrupole_coupling_size_MHz": 2.63, "highest_NQR_line_MHz": 1.32}, "B6": {"Vzz_1e21_V_per_m2": 2.67, "asymmetry": 0.11, "Vzz_axis": "at 90° to its shortest bond (to O)", "isotope": "11B", "quadrupole_coupling_size_MHz": 2.62, "highest_NQR_line_MHz": 1.31}, "B7": {"Vzz_1e21_V_per_m2": 2.67, "asymmetry": 0.11, "Vzz_axis": "along b", "isotope": "11B", "quadrupole_coupling_size_MHz": 2.63, "highest_NQR_line_MHz": 1.32}, "O1": {"Vzz_1e21_V_per_m2": -6.08, "asymmetry": 0.63, "isotope": "17O", "quadrupole_coupling_size_MHz": 3.77, "highest_NQR_line_MHz": 1.06}, "O2": {"Vzz_1e21_V_per_m2": -5.39, "asymmetry": 0.88, "isotope": "17O", "quadrupole_coupling_size_MHz": 3.34, "highest_NQR_line_MHz": 0.901}, "O3": {"Vzz_1e21_V_per_m2": -5.77, "asymmetry": 0.67, "isotope": "17O", "quadrupole_coupling_size_MHz": 3.57, "highest_NQR_line_MHz": 0.998}, "O4": {"Vzz_1e21_V_per_m2": 5.35, "asymmetry": 0.94, "isotope": "17O", "quadrupole_coupling_size_MHz": 3.31, "highest_NQR_line_MHz": 0.886}, "O5": {"Vzz_1e21_V_per_m2": -5.34, "asymmetry": 0.91, "isotope": "17O", "quadrupole_coupling_size_MHz": 3.31, "highest_NQR_line_MHz": 0.888}, "O6": {"Vzz_1e21_V_per_m2": -6.19, "asymmetry": 0.63, "isotope": "17O", "quadrupole_coupling_size_MHz": 3.83, "highest_NQR_line_MHz": 1.08}, "O7": {"Vzz_1e21_V_per_m2": 5.72, "asymmetry": 0.73, "isotope": "17O", "quadrupole_coupling_size_MHz": 3.54, "highest_NQR_line_MHz": 0.979}, "O8": {"Vzz_1e21_V_per_m2": -4.43, "asymmetry": 0.42, "isotope": "17O", "quadrupole_coupling_size_MHz": 2.74, "highest_NQR_line_MHz": 0.796}, "O9": {"Vzz_1e21_V_per_m2": 5.52, "asymmetry": 0.71, "isotope": "17O", "quadrupole_coupling_size_MHz": 3.41, "highest_NQR_line_MHz": 0.948}, "O10": {"Vzz_1e21_V_per_m2": -4.15, "asymmetry": 0.13, "isotope": "17O", "quadrupole_coupling_size_MHz": 2.57, "highest_NQR_line_MHz": 0.768}, "O11": {"Vzz_1e21_V_per_m2": -4.46, "asymmetry": 0.44, "isotope": "17O", "quadrupole_coupling_size_MHz": 2.76, "highest_NQR_line_MHz": 0.801}, "O12": {"Vzz_1e21_V_per_m2": 5.73, "asymmetry": 0.86, "isotope": "17O", "quadrupole_coupling_size_MHz": 3.55, "highest_NQR_line_MHz": 0.96}, "O13": {"Vzz_1e21_V_per_m2": 6.51, "asymmetry": 0.42, "isotope": "17O", "quadrupole_coupling_size_MHz": 4.03, "highest_NQR_line_MHz": 1.17}, "O14": {"Vzz_1e21_V_per_m2": 6.5, "asymmetry": 0.53, "isotope": "17O", "quadrupole_coupling_size_MHz": 4.02, "highest_NQR_line_MHz": 1.15}, "O15": {"Vzz_1e21_V_per_m2": 6.17, "asymmetry": 0.65, "isotope": "17O", "quadrupole_coupling_size_MHz": 3.82, "highest_NQR_line_MHz": 1.07}, "O16": {"Vzz_1e21_V_per_m2": 6.65, "asymmetry": 0.45, "isotope": "17O", "quadrupole_coupling_size_MHz": 4.12, "highest_NQR_line_MHz": 1.19}, "O17": {"Vzz_1e21_V_per_m2": 6.08, "asymmetry": 0.67, "isotope": "17O", "quadrupole_coupling_size_MHz": 3.76, "highest_NQR_line_MHz": 1.05}, "O18": {"Vzz_1e21_V_per_m2": 5.89, "asymmetry": 0.52, "isotope": "17O", "quadrupole_coupling_size_MHz": 3.64, "highest_NQR_line_MHz": 1.04}, "O19": {"Vzz_1e21_V_per_m2": 3.75, "asymmetry": 0.93, "isotope": "17O", "quadrupole_coupling_size_MHz": 2.32, "highest_NQR_line_MHz": 0.621}, "O20": {"Vzz_1e21_V_per_m2": 3.94, "asymmetry": 0.9, "isotope": "17O", "quadrupole_coupling_size_MHz": 2.44, "highest_NQR_line_MHz": 0.656}, "O21": {"Vzz_1e21_V_per_m2": 3.64, "asymmetry": 0.8, "isotope": "17O", "quadrupole_coupling_size_MHz": 2.25, "highest_NQR_line_MHz": 0.616}}}, "structure": {"cell": {"a": 10.54, "b": 5.96, "c": 10.521, "beta": 119.67}, "sites": [["Ca", "1a", 0, 0, 0], ["Ca", "1a", 0.0443, 0, 0.491], ["Ca", "1a", 0.1991, 0, 0.8439], ["Ca", "1a", 0.5494, 0, 0.0338], ["Ca", "1b", 0.1246, 0.5, 0.2845], ["Ca", "1b", 0.714, 0.5, 0.9148], ["Y", "1b", 0.5293, 0.5, 0.5076], ["Y", "1b", 0.7557, 0.5, 0.3288], ["Mn", "2c", 0.3628, 0.2522, 0.6711], ["Mn", "2c", 0.369, 0.2518, 0.1753], ["Mn", "2c", 0.8663, 0.251, 0.6775], ["B", "1a", 0.3235, 0, 0.3955], ["B", "1a", 0.6294, 0, 0.7167], ["B", "1a", 0.6516, 0, 0.4026], ["B", "1b", 0.0862, 0.5, 0.9456], ["B", "1b", 0.0972, 0.5, 0.6266], ["B", "1b", 0.4102, 0.5, 0.9512], ["B", "2c", 0.8606, 0.2557, 0.1791], ["O", "1a", 0.2507, 0, 0.0873], ["O", "1a", 0.2625, 0, 0.4834], ["O", "1a", 0.3882, 0, 0.7872], ["O", "1a", 0.553, 0, 0.2571], ["O", "1a", 0.7772, 0, 0.7717], ["O", "1a", 0.9597, 0, 0.6552], ["O", "1b", 0.1856, 0.5, 0.0935], ["O", "1b", 0.3354, 0.5, 0.5468], ["O", "1b", 0.4611, 0.5, 0.8532], ["O", "1b", 0.4983, 0.5, 0.2721], ["O", "1b", 0.7654, 0.5, 0.6981], ["O", "1b", 0.9475, 0.5, 0.5742], ["O", "2c", 0.0374, 0.2984, 0.8717], ["O", "2c", 0.1702, 0.2984, 0.6536], ["O", "2c", 0.3541, 0.2054, 0.3525], ["O", "2c", 0.3837, 0.2978, -0.001], ["O", "2c", 0.5571, 0.2052, 0.6894], ["O", "2c", 0.7007, 0.2065, 0.4738], ["O", "2c", 0.712, 0.2758, 0.1166], ["O", "2c", 0.9274, 0.2653, 0.0974], ["O", "2c", 0.939, 0.2729, 0.3288]], "relaxed_in": "r²SCAN+U (U = 1.7 eV on Mn)", "starting_structure": "a calculated one from the Materials Project"}, "ground_state": {"method": "r²SCAN+U", "program": "dft", "energy_above_hull_meV_per_atom": 17, "magnetic_order": "ferromagnetic"}, "notes_on_the_results": {"notes": ["By Löwdin's projections, B1's p orbital along the axis of Vzz holds 0.53 electrons, and the two across it 0.64 each on average; B5's p orbital along the axis of Vzz holds 0.52 electrons, and the two across it 0.64 each on average; B7's p orbital along the axis of Vzz holds 0.57 electrons, and the two across it 0.66 each on average. These counts move charge from anions to cations, so they compare only between sites with like neighbours, and to about 0.03 electron. In our tests an imbalance of under 0.2 electron followed the gradient poorly.", "Where the asymmetry is near 1, Vzz's sign and axis say little.", "The remaining notes are on the crystal's structure and ground state.", "The electrons with a U may settle in several states, and this is the lowest that a search found in this cell."]}, "run_times": {"this_property": ["r²SCAN+U single point with electric field gradients (52 atoms, 80 k-points, spin-polarised): 3.7 min on 16 vCPUs (AMD EPYC).", "r²SCAN+U single point (52 atoms, 80 k-points, spin-polarised): 3.6 min on 16 vCPUs (AMD EPYC).", "Together these used 2.0 vCPU-hours."]}}